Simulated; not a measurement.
{"formula": "Cr2Ti4O11", "space_group": "P-1", "property": "electric field gradients and quadrupole couplings", "method": {"name": "r²SCAN+U (U = 1 eV on Cr and 1.4 eV on Ti)", "program": "dft", "known_error": "In our tests on 74 crystals, none a known magnet or with a U, 83 quadrupole couplings lay typically 10% from the measured ones, but small ones can be far off, and in four salts with nearly degenerate d orbitals Fe's Mössbauer splittings were mostly 1.6 to 3 times too large."}, "notes": ["The gradients are for atoms at rest. Vzz is the tensor's principal value of largest size. A coupling is the size of eQVzz/h, for the isotope's tabulated quadrupole moment Q (Stone, IAEA, INDC(NDS)-0833, 2021). A site's number counts its element's sites in the structure's order.", "The gradients are those of the magnetic state, whose order, uneven filling of the orbitals or slight distortion can give a site a gradient or an asymmetry that the structure's symmetry forbids. Where it makes a site's atoms differ, the largest is given. An NQR line leaves out the hyperfine field of that order, which would split it.", "The remaining notes are on the crystal's structure and ground state.", "In our tests on oxides, the gap in r²SCAN with a U missed measured ones by 0.5 eV on average, and was about as often too wide as too narrow.", "r²SCAN+U can choose the wrong magnetic order, or give one to a crystal that really has none."], "caution": "Some of these results are doubtful; see the notes after them.", "structure": {"cell": {"a": 5.466, "b": 7.159, "c": 9.603, "alpha": 89.98, "beta": 99.09, "gamma": 108.68}, "sites": [["Cr", "2i", 0.1639, 0.1921, 0.4437], ["Cr", "2i", 0.1759, 0.6911, 0.4462], ["Ti", "2i", 0.2249, 0.6432, 0.0909], ["Ti", "2i", 0.227, 0.1405, 0.0919], ["Ti", "2i", 0.313, 0.0638, 0.7415], ["Ti", "2i", 0.3178, 0.5673, 0.7296], ["O", "2i", 0.0102, 0.4055, 0.3883], ["O", "2i", 0.0523, 0.0726, 0.2529], ["O", "2i", 0.0983, 0.8613, 0.0262], ["O", "2i", 0.1233, 0.5177, 0.895], ["O", "2i", 0.1835, 0.2964, 0.6465], ["O", "2i", 0.2176, 0.9582, 0.5371], ["O", "2i", 0.3382, 0.7597, 0.2795], ["O", "2i", 0.3624, 0.4192, 0.1522], ["O", "2i", 0.4091, 0.1993, 0.9222], ["O", "2i", 0.4379, 0.8563, 0.7999], ["O", "2i", 0.4756, 0.6665, 0.571]], "relaxed_in": "r²SCAN+U (U = 1 eV on Cr and 1.4 eV on Ti)", "starting_structure": "a calculated one from the Open Quantum Materials Database"}, "values": {"sites": {"Cr1": {"Vzz_1e21_V_per_m2": -0.91, "asymmetry": 0.81, "isotope": "53Cr", "quadrupole_coupling_size_MHz": 3.31, "highest_NQR_line_MHz": 1.83}, "Cr2": {"Vzz_1e21_V_per_m2": 1.66, "asymmetry": 0.35, "isotope": "53Cr", "quadrupole_coupling_size_MHz": 6.02, "highest_NQR_line_MHz": 3.07}, "Ti1": {"Vzz_1e21_V_per_m2": -3.03, "asymmetry": 0.61, "Vzz_axis": "at 32° to its shortest bond (to O)", "isotope": "49Ti", "quadrupole_coupling_size_MHz": 18.1, "highest_NQR_line_MHz": 3.72}, "Ti2": {"Vzz_1e21_V_per_m2": -1.53, "asymmetry": 0.58, "Vzz_axis": "at 84° to its shortest bond (to O)", "isotope": "49Ti", "quadrupole_coupling_size_MHz": 9.12, "highest_NQR_line_MHz": 1.88}, "Ti3": {"Vzz_1e21_V_per_m2": -2.73, "asymmetry": 0.78, "Vzz_axis": "at 86° to its shortest bond (to O)", "isotope": "49Ti", "quadrupole_coupling_size_MHz": 16.3, "highest_NQR_line_MHz": 3.27}, "Ti4": {"Vzz_1e21_V_per_m2": 2.86, "asymmetry": 0.52, "Vzz_axis": "at 81° to its shortest bond (to O)", "isotope": "49Ti", "quadrupole_coupling_size_MHz": 17.1, "highest_NQR_line_MHz": 3.56}, "O1": {"Vzz_1e21_V_per_m2": 2.59, "asymmetry": 0.96, "isotope": "17O", "quadrupole_coupling_size_MHz": 1.6, "highest_NQR_line_MHz": 0.427}, "O2": {"Vzz_1e21_V_per_m2": -3.87, "asymmetry": 0.73, "isotope": "17O", "quadrupole_coupling_size_MHz": 2.4, "highest_NQR_line_MHz": 0.663}, "O3": {"Vzz_1e21_V_per_m2": -3.38, "asymmetry": 0.79, "isotope": "17O", "quadrupole_coupling_size_MHz": 2.09, "highest_NQR_line_MHz": 0.573}, "O4": {"Vzz_1e21_V_per_m2": -2.84, "asymmetry": 0.71, "isotope": "17O", "quadrupole_coupling_size_MHz": 1.76, "highest_NQR_line_MHz": 0.489}, "O5": {"Vzz_1e21_V_per_m2": -4.19, "asymmetry": 0.15, "isotope": "17O", "quadrupole_coupling_size_MHz": 2.6, "highest_NQR_line_MHz": 0.775}, "O6": {"Vzz_1e21_V_per_m2": 2.7, "asymmetry": 0.74, "isotope": "17O", "quadrupole_coupling_size_MHz": 1.67, "highest_NQR_line_MHz": 0.461}, "O7": {"Vzz_1e21_V_per_m2": -3.63, "asymmetry": 0.89, "isotope": "17O", "quadrupole_coupling_size_MHz": 2.25, "highest_NQR_line_MHz": 0.605}, "O8": {"Vzz_1e21_V_per_m2": 2.99, "asymmetry": 0.98, "isotope": "17O", "quadrupole_coupling_size_MHz": 1.85, "highest_NQR_line_MHz": 0.491}, "O9": {"Vzz_1e21_V_per_m2": -2.61, "asymmetry": 0.9, "isotope": "17O", "quadrupole_coupling_size_MHz": 1.62, "highest_NQR_line_MHz": 0.435}, "O10": {"Vzz_1e21_V_per_m2": -3.7, "asymmetry": 0.49, "isotope": "17O", "quadrupole_coupling_size_MHz": 2.29, "highest_NQR_line_MHz": 0.659}, "O11": {"Vzz_1e21_V_per_m2": -5.24, "asymmetry": 0.56, "isotope": "17O", "quadrupole_coupling_size_MHz": 3.25, "highest_NQR_line_MHz": 0.923}}}, "ground_state": {"method": "r²SCAN+U", "program": "dft", "energy_above_hull_meV_per_atom": 30, "magnetic_order": "antiferromagnetic"}, "notes_on_the_results": {"notes": ["Where the asymmetry is near 1, Vzz's sign and axis say little."]}, "run_times": {"this_property": ["r²SCAN+U single point with electric field gradients (68 atoms, 72 k-points, spin-polarised): 3.8 min on 16 vCPUs (AMD EPYC)."]}}